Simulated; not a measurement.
{"material": "amorphous SiO₂/largely crystalline HfO₂ with an oxide layer of 50% Ca and 50% Dy", "family": "dipole layers between amorphous silica and largely crystalline hafnia", "design": {"dopant": "Ca", "codopant": "Dy", "share": 50}, "added_cations_1e14_per_cm2": {"Ca": 3.63, "Dy": 3.63}, "method": "Learned potentials made this structure. NEP89 quenched the two films, and PET-MAD relaxed them, and then, with every mass set to 25 u, melted the middle of the stack at 5000 K, held it at 3200 K for 4.5 ps, cooled it to 1400 K in 9 ps and then to 100 K, and relaxed it. r²SCAN in our DFT code at 500 eV (PAW, Γ point, dipole correction) then relaxed it for up to 12 steps, towards 0.12 eV/Å. Atoms tagged 0 stayed where the potentials put them, and those tagged 2 moved as one body. The undoped stacks' and crystalline oxides' values were calculated beforehand in our DFT code, with the same PAW files. A threshold shift is the vacuum step of a blank, which is the same stack with a layer of HfO₂, less this stack's. The learned potential is poor for open 4f shells, so it melted Y in place of Dy, and only the DFT relaxation tells the two apart. There Dy is trivalent, with its 4f electrons held in the core, so their levels are left out of the gap.", "check_against_measurements": "This method missed its check: for six elements, differences between mean shifts were 0.32 V off, where 0.25 was allowed and predicting no change gives 0.44. That supports a large change's direction, and not its size. The other quantities are unchecked. No measured shift was compared for Ca. Measured with Dy alone, in other stacks: about −0.25 V from a 1 nm cap, of which an unknown share reached the interface (Van Elshocht et al., Journal of Vacuum Science and Technology B 27, 209, 2009).", "limits": "There is no silicon channel, gate metal or fixed charge, and the layer was put at the interface by hand. The potentials have no explicit long-range electrostatics. PET-MAD's energies favour large dipoles more than r²SCAN's do, so it probably exaggerates differences between layers. The slab's free faces can set its gap. The melt's height is fixed by an assumed volume for each oxide, which the added thickness mostly repeats.", "note": "This is one small glass. Its step scatters from glass to glass by 0.6 to 1.2 V, depending on the layer, so only the mean of many is a prediction. A state's shares are as our DFT code divides it among the atoms, and another division would give other shares.", "caution": "Some of these results are doubtful; see the notes after them.", "zero_of_the_shifts": "The blank only adds HfO₂ to HfO₂, which should shift nothing, yet its vacuum step lies 0.26 ± 0.05 V from that of the stack with no layer, for an unknown cause. So the zero of these shifts is unsure by about that much, and those from the blank were mostly more negative than the measured ones.", "threshold_shift_of_all_cells_V": {"mean": -0.68, "standard_error": 0.082, "cells": 128, "mean_from_the_stack_with_no_layer": -0.415}, "r2SCAN": {"vacuum_step_hafnia_less_silica_eV": -1.058, "slab_gap_eV": 4.496, "highest_filled_state_shares": {"O": 0.95, "Si": 0.0, "Hf": 0.04, "Ca": 0.0, "Dy": 0.0}, "lowest_empty_state_shares": {"O": 0.62, "Si": 0.08, "Hf": 0.06, "Ca": 0.08, "Dy": 0.16}, "threshold_shift_V": -1.327, "largest_force_left_eV_per_angstrom": 0.47, "dopants": {"Ca": {"effective_coordination_number": 4.29, "oxygen_bond_angstrom": 2.297, "share_of_its_oxygens_on_Si": 0.75, "share_of_its_oxygens_on_Hf": 0.38}, "Dy": {"effective_coordination_number": 4.83, "oxygen_bond_angstrom": 2.252, "share_of_its_oxygens_on_Si": 0.67, "share_of_its_oxygens_on_Hf": 0.39}}, "Si_O_Si_bridges": 39, "oxygens_on_one_Si": 18, "O_O_bonds": 0}, "structure_from_the_learned_potentials": {"cell_angstrom": [10.5, 10.5, 29.0], "elements": "O Si Si Si O O O Si O O O Si Si O Si O Si Si Si O Si O O Si O O O Si Si O O O O O Si O O Si O O Si O O O O Si O O Si O O O O Si O Si O O O Si Si O O Si O O O O O O O O Hf O O Hf O O O O Hf O O Hf Hf O Hf O O O Hf O Hf O O O O O Hf O Hf O O O Hf O O Hf O O Hf Hf O O Hf O O O O Hf Hf O O O O Hf O Hf O O Hf O O O Hf O O O Hf O Hf O O Hf Ca O Ca Ca O O O O O Dy O Dy O Ca O O Dy Dy", "tags": "111000111110010001101110010110011100010110000011001010110000011100100001212122111212211222111112212121112212111121222211221111222212112222221121111111111111111111", "positions_angstrom": [[4.178, 2.996, 12.291], [3.032, 3.584, 11.213], [6.398, 7.36, 9.36], [1.159, 3.825, 6.127], [6.919, 7.622, 6.143], [6.469, 1.469, 6.364], [10.372, 4.204, 10.146], [0.503, 4.748, 11.65], [1.672, 9.361, 13.6], [7.717, 0.293, 11.254], [0.376, 8.906, 16.129], [8.874, 3.632, 6.453], [10.361, 4.846, 8.628], [10.474, 7.514, 14.044], [3.841, 4.795, 5.931], [1.033, 4.197, 7.714], [7.846, 0.888, 7.042], [8.131, 1.349, 10.052], [4.328, 9.638, 10.239], [4.77, 3.497, 5.532], [7.309, 5.275, 14.626], [9.797, 1.243, 10.0], [2.422, 7.484, 15.288], [8.081, 8.376, 7.027], [1.217, 0.791, 8.364], [6.176, 4.926, 15.755], [1.856, 8.238, 7.545], [1.113, 8.328, 14.811], [0.379, 0.054, 9.538], [8.982, 2.022, 6.746], [10.392, 9.069, 8.996], [1.995, 2.403, 10.997], [0.826, 10.168, 11.043], [7.387, 6.795, 14.152], [2.26, 1.358, 7.261], [3.602, 4.779, 7.53], [3.718, 9.927, 8.754], [7.665, 0.833, 12.811], [2.317, 4.683, 5.339], [7.678, 2.83, 10.384], [4.641, 1.411, 12.199], [7.567, 8.204, 8.586], [1.594, 2.268, 6.112], [10.159, 4.002, 5.501], [4.715, 6.122, 5.609], [6.066, 3.047, 6.415], [0.319, 3.707, 12.904], [5.474, 8.506, 10.099], [0.318, 7.854, 8.02], [0.245, 6.421, 8.794], [4.831, 0.621, 10.793], [8.157, 9.908, 6.485], [3.441, 0.678, 13.037], [4.162, 3.597, 8.472], [7.888, 10.183, 13.91], [2.534, 6.406, 16.477], [7.372, 3.883, 5.891], [3.384, 2.216, 8.073], [7.768, 0.681, 8.627], [3.17, 9.232, 7.378], [5.41, 7.195, 6.619], [4.016, 3.997, 9.999], [6.975, 6.302, 10.403], [3.207, 9.528, 12.968], [5.585, 6.609, 8.134], [2.811, 0.039, 6.485], [3.25, 9.132, 11.359], [9.612, 7.793, 6.899], [8.996, 4.578, 7.775], [4.389, 8.449, 6.687], [5.712, 3.369, 7.987], [9.956, 5.954, 11.815], [4.312, 0.025, 23.233], [6.876, 6.904, 18.04], [5.785, 0.026, 21.848], [3.308, 0.029, 19.432], [3.02, 8.783, 23.605], [8.305, 7.024, 21.653], [6.603, 1.663, 16.185], [9.715, 1.858, 19.626], [0.57, 1.79, 18.096], [8.308, 3.525, 21.655], [9.689, 8.758, 19.743], [4.312, 3.526, 23.235], [6.896, 5.278, 22.139], [7.347, 0.187, 18.154], [0.553, 5.223, 18.387], [5.78, 7.027, 21.846], [0.213, 1.775, 23.656], [0.213, 8.777, 23.658], [5.941, 1.814, 18.214], [9.844, 3.714, 17.839], [8.464, 3.601, 19.538], [7.176, 1.831, 20.013], [1.878, 5.284, 19.974], [3.059, 0.026, 21.647], [5.46, 8.774, 23.661], [1.879, 0.058, 18.012], [9.564, 3.525, 23.236], [4.471, 8.431, 19.191], [1.646, 5.28, 22.134], [1.941, 1.717, 19.96], [9.858, 6.968, 17.94], [1.829, 3.457, 18.087], [1.65, 1.778, 22.132], [0.528, 7.029, 21.843], [7.171, 8.794, 19.925], [6.9, 1.776, 22.141], [4.446, 1.762, 19.731], [1.965, 7.082, 17.927], [6.194, 8.96, 18.113], [8.406, 6.952, 19.526], [5.784, 3.527, 21.849], [7.172, 5.288, 20.04], [1.649, 8.778, 22.131], [0.533, 0.027, 21.842], [0.211, 5.277, 23.658], [5.458, 5.277, 23.661], [1.95, 8.757, 19.942], [3.302, 3.426, 19.452], [9.562, 7.026, 23.235], [8.31, 0.02, 21.655], [4.415, 5.294, 19.449], [9.664, 5.296, 19.854], [8.764, 5.009, 15.326], [8.66, 0.08, 19.635], [3.057, 3.528, 21.651], [9.567, 0.024, 23.235], [8.271, 5.278, 23.609], [8.273, 1.778, 23.61], [0.583, 8.854, 18.257], [3.017, 5.282, 23.605], [4.814, 0.032, 17.955], [7.009, 4.267, 13.382], [6.898, 8.776, 22.139], [3.053, 7.035, 21.649], [0.532, 3.528, 21.843], [3.021, 1.779, 23.604], [4.309, 7.028, 23.234], [5.461, 1.776, 23.661], [3.268, 6.954, 19.6], [9.846, 10.488, 17.919], [8.271, 8.775, 23.611], [5.732, 5.128, 17.798], [5.556, 2.969, 14.825], [8.878, 1.873, 12.995], [6.302, 8.628, 14.339], [10.468, 8.124, 11.945], [6.073, 1.398, 13.011], [10.39, 1.824, 16.076], [7.254, 8.933, 16.344], [4.586, 3.331, 17.726], [2.141, 4.946, 11.542], [0.407, 1.547, 12.137], [4.307, 8.767, 13.746], [7.9, 4.707, 11.432], [7.089, 3.61, 18.088], [8.955, 7.322, 15.819], [1.326, 5.308, 16.253], [4.024, 6.024, 16.861], [10.447, 3.811, 15.274], [8.37, 0.42, 16.101]]}, "structure_after_r2SCAN": {"cell_angstrom": [10.5, 10.5, 29.0], "elements": "O Si Si Si O O O Si O O O Si Si O Si O Si Si Si O Si O O Si O O O Si Si O O O O O Si O O Si O O Si O O O O Si O O Si O O O O Si O Si O O O Si Si O O Si O O O O O O O O Hf O O Hf O O O O Hf O O Hf Hf O Hf O O O Hf O Hf O O O O O Hf O Hf O O O Hf O O Hf O O Hf Hf O O Hf O O O O Hf Hf O O O O Hf O Hf O O Hf O O O Hf O O O Hf O Hf O O Hf Ca O Ca Ca O O O O O Dy O Dy O Ca O O Dy Dy", "tags": "111000111110010001101110010110011100010110000011001010110000011100100001212122111212211222111112212121112212111121222211221111222212112222221121111111111111111111", "positions_angstrom": [[4.41, 3.008, 12.238], [3.086, 3.454, 11.277], [6.4, 7.363, 9.353], [1.159, 3.825, 6.127], [6.919, 7.622, 6.143], [6.469, 1.469, 6.364], [10.43, 4.139, 10.084], [0.492, 4.578, 11.617], [1.874, 9.706, 13.604], [7.927, 0.188, 11.116], [0.408, 8.814, 15.753], [8.874, 3.632, 6.453], [10.361, 4.846, 8.628], [10.612, 7.781, 13.498], [3.841, 4.795, 5.931], [1.033, 4.197, 7.714], [7.846, 0.888, 7.042], [8.232, 1.37, 10.008], [4.397, 9.696, 10.199], [4.77, 3.497, 5.532], [7.508, 5.081, 14.376], [9.847, 1.34, 9.861], [2.456, 7.454, 14.868], [8.081, 8.376, 7.027], [1.217, 0.791, 8.364], [6.276, 5.0, 15.435], [1.856, 8.238, 7.545], [1.223, 8.425, 14.418], [0.36, 0.094, 9.56], [8.982, 2.022, 6.746], [10.392, 9.069, 8.996], [2.146, 2.174, 11.253], [0.661, 10.134, 11.09], [7.636, 6.454, 13.531], [2.26, 1.358, 7.261], [3.602, 4.779, 7.53], [3.718, 9.927, 8.754], [7.782, 0.516, 12.699], [2.317, 4.683, 5.339], [7.694, 2.794, 10.434], [4.896, 1.429, 12.103], [7.567, 8.204, 8.586], [1.594, 2.268, 6.112], [10.159, 4.002, 5.501], [4.715, 6.122, 5.609], [6.066, 3.047, 6.415], [0.201, 3.454, 12.77], [5.478, 8.499, 10.096], [0.318, 7.854, 8.02], [0.245, 6.421, 8.794], [4.988, 0.662, 10.68], [8.157, 9.908, 6.485], [3.793, 0.729, 13.08], [4.162, 3.597, 8.472], [7.815, 9.629, 13.498], [2.679, 6.398, 16.064], [7.372, 3.883, 5.891], [3.384, 2.216, 8.073], [7.768, 0.681, 8.627], [3.17, 9.232, 7.378], [5.41, 7.195, 6.619], [3.94, 3.952, 9.996], [7.062, 6.377, 10.414], [3.404, 9.631, 12.947], [5.585, 6.609, 8.134], [2.811, 0.039, 6.485], [3.312, 9.311, 11.34], [9.612, 7.793, 6.899], [8.996, 4.578, 7.775], [4.389, 8.449, 6.687], [5.712, 3.369, 7.987], [9.957, 5.799, 11.798], [4.528, -0.102, 22.737], [7.024, 6.822, 17.648], [6.0, -0.101, 21.352], [3.539, -0.132, 18.952], [3.235, 8.656, 23.109], [8.52, 6.897, 21.158], [6.854, 1.511, 15.756], [9.952, 1.751, 19.179], [0.847, 1.646, 17.642], [8.523, 3.398, 21.159], [9.861, 8.658, 19.284], [4.528, 3.398, 22.74], [7.112, 5.151, 21.644], [7.543, 0.032, 17.67], [0.748, 5.128, 17.948], [5.995, 6.9, 21.35], [0.429, 1.648, 23.16], [0.428, 8.65, 23.163], [6.169, 1.665, 17.737], [10.083, 3.561, 17.366], [8.709, 3.451, 19.053], [7.399, 1.696, 19.515], [2.084, 5.201, 19.48], [3.274, -0.101, 21.152], [5.676, 8.647, 23.165], [2.095, -0.104, 17.545], [9.78, 3.398, 22.74], [4.645, 8.402, 18.838], [1.861, 5.153, 21.638], [2.16, 1.592, 19.455], [10.0, 6.842, 17.488], [2.058, 3.359, 17.616], [1.865, 1.65, 21.637], [0.744, 6.902, 21.347], [7.367, 8.686, 19.462], [7.115, 1.648, 21.645], [4.659, 1.625, 19.232], [2.042, 7.029, 17.493], [6.366, 8.848, 17.678], [8.594, 6.85, 19.047], [6.0, 3.4, 21.353], [7.342, 5.138, 19.5], [1.864, 8.651, 21.636], [0.749, -0.1, 21.346], [0.426, 5.15, 23.163], [5.673, 5.15, 23.166], [2.133, 8.63, 19.476], [3.524, 3.294, 18.971], [9.778, 6.899, 22.74], [8.526, -0.108, 21.16], [4.619, 5.15, 19.058], [9.854, 5.162, 19.39], [8.907, 4.973, 15.182], [8.855, -0.003, 19.154], [3.272, 3.401, 21.156], [9.782, -0.104, 22.739], [8.486, 5.151, 23.114], [8.489, 1.651, 23.115], [0.745, 8.758, 17.837], [3.232, 5.155, 23.109], [5.003, -0.093, 17.438], [7.236, 3.901, 13.309], [7.113, 8.649, 21.643], [3.268, 6.908, 21.154], [0.747, 3.401, 21.348], [3.236, 1.652, 23.108], [4.525, 6.901, 22.738], [5.676, 1.648, 23.166], [3.475, 6.84, 19.066], [10.043, 10.436, 17.46], [8.486, 8.648, 23.116], [6.017, 5.018, 17.53], [5.608, 2.9, 14.668], [9.066, 1.277, 13.319], [6.312, 8.111, 14.086], [9.638, 8.1, 11.573], [6.325, 1.317, 12.866], [10.885, 1.671, 15.562], [7.449, 8.72, 15.935], [4.83, 3.231, 17.231], [2.135, 4.758, 11.645], [0.729, 1.195, 12.608], [4.388, 8.691, 13.681], [7.951, 4.699, 11.42], [7.334, 3.462, 17.6], [9.176, 7.242, 15.322], [1.555, 5.222, 15.823], [4.158, 6.149, 16.635], [10.598, 3.709, 15.034], [8.563, 0.194, 15.584]]}, "notes_on_the_results": {"known_limit": "Where our DFT code holds a lanthanide's 4f shell in the core, it uses pslibrary's PAW files with an added f projector. That projector was set by agreement with VASP, so a repeat in VASP isn't wholly independent. "}, "run_times": ["melt and quench of 2 cells with the learned potential PET-MAD, 64 runs (162 atoms): 2,986 to 5,353 s each on 4 vCPUs (AMD EPYC, Intel Xeon).", "r²SCAN relaxation in our DFT code, 128 runs (162 atoms): 137 to 1,012 s each on 16 vCPUs (AMD EPYC, Intel Xeon).", "HSE06 single point in our DFT code, 4 runs (162 atoms): 480 to 729 s each on 16 vCPUs (AMD EPYC)."]}